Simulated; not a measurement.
{"formula": "Mg2Ag2Ga", "space_group": "C2/m", "property": "plasma frequency and Fermi velocity", "method": {"name": "r²SCAN", "program": "The DFT code and BoltzTraP2 26.3.1", "known_error": "In our tests on 28 metals, its plasma frequencies missed the measured ones by 13% in the median and were mostly too high, most of all in the magnets Fe and FeSn, at 1.7 and 2.6 times the measured."}, "notes": ["BoltzTraP2 interpolated the bands from 7046 irreducible k-points. The sums over the Fermi surface are at 300 K, without spin–orbit coupling. The plasma frequency is Drude's, unscreened. All electrons are taken to have one mean free path λ, which isn't calculated. Correlations that make electrons heavier are left out."], "values": {"plasma_frequency_eV": 5.8, "rms_fermi_velocity_1e5_m_per_s": 8.96, "resistivity_times_mean_free_path_1e-16_ohm_m2": 14.2, "lowest_plasma_frequency_eV": 5.19, "highest_plasma_frequency_eV": 6.11, "resistivity_times_mean_free_path_along_best_axis_1e-16_ohm_m2": 12.1, "resistivity_times_mean_free_path_along_worst_axis_1e-16_ohm_m2": 18.4}, "structure": {"cell": {"a": 10.746, "b": 3.049, "c": 11.806, "beta": 110.33}, "sites": [["Mg", "4i", 0.0459, 0, 0.1861], ["Mg", "4i", 0.1981, 0, 0.5976], ["Ag", "4i", 0.3609, 0, 0.9816], ["Ag", "4i", 0.4672, 0, 0.6078], ["Ga", "4i", 0.3164, 0, 0.196]], "relaxed_in": "r²SCAN", "starting_structure": "a calculated one from the Alexandria database"}, "ground_state": {"method": "r²SCAN", "program": "dft", "energy_above_hull_meV_per_atom": 30, "magnetic_order": "none"}, "notes_on_the_results": {"notes": ["The plasma frequency is 6.11 eV at 2° from the normal to the ab plane, 6.07 along b and 5.19 at 2° from a, with a root mean square of 5.80. On their own k-mesh, these sums have 0.29 states per eV and atom at the Fermi level.", "The resistivity times λ is 12.1 × 10⁻¹⁶ Ω m² along b, 13.4 at 4° from the normal to the ab plane and 18.4 at 4° from a, with a harmonic mean of 14.2."]}, "run_times": {"this_property": ["r²SCAN single point with band energies, 15 runs (10 atoms, 324 k-points): from 8 s (bands at 121 k-points) to 44 s (bands at 320 k-points) on 16 vCPUs, summing to 6.3 min.", "BoltzTraP2, band interpolation and Boltzmann transport, 4 runs (10 atoms, 5 bands): from 9 s (313 irreducible k-points) to 38 s (2,378 irreducible k-points) on 4 vCPUs (AMD EPYC), summing to 71 s.", "BoltzTraP2, band interpolation and Boltzmann transport (10 atoms, 5 bands, 7,046 irreducible k-points): 2.1 min on 32 vCPUs (AMD EPYC).", "Together these used 2.9 vCPU-hours."]}}